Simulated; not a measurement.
{"formula": "NbPdSn", "space_group": "P6_3/mmc", "property": "plasma frequency and Fermi velocity", "method": {"name": "r²SCAN", "program": "The DFT code and BoltzTraP2 26.3.1", "known_error": "In our tests on 28 metals, its plasma frequencies missed the measured ones by 13% in the median and were mostly too high, most of all in the magnets Fe and FeSn, at 1.7 and 2.6 times the measured."}, "notes": ["BoltzTraP2 interpolated the bands from 960 irreducible k-points. The sums over the Fermi surface are at 300 K, without spin–orbit coupling. The plasma frequency is Drude's, unscreened. All electrons are taken to have one mean free path λ, which isn't calculated. Correlations that make electrons heavier are left out."], "structure": {"cell": {"a": 4.598, "c": 5.862}, "sites": [["Nb", "2a", 0, 0, 0], ["Pd", "2c", "1/3", "2/3", 0.25], ["Sn", "2d", "1/3", "2/3", 0.75]], "relaxed_in": "r²SCAN", "starting_structure": "a calculated one from the Alexandria database"}, "values": {"plasma_frequency_eV": 3.03, "rms_fermi_velocity_1e5_m_per_s": 2.77, "resistivity_times_mean_free_path_1e-16_ohm_m2": 16.7, "lowest_plasma_frequency_eV": 2.8, "highest_plasma_frequency_eV": 3.46, "resistivity_times_mean_free_path_along_best_axis_1e-16_ohm_m2": 13.5, "resistivity_times_mean_free_path_along_worst_axis_1e-16_ohm_m2": 19.0}, "ground_state": {"method": "r²SCAN", "program": "dft", "energy_above_hull_meV_per_atom": 98, "magnetic_order": "none"}, "notes_on_the_results": {"notes": ["The plasma frequency is 2.80 eV in the ab plane and 3.46 along c, with a root mean square of 3.03. On their own k-mesh, these sums have 0.82 states per eV and atom at the Fermi level.", "The resistivity times λ is 19.0 × 10⁻¹⁶ Ω m² in the ab plane and 13.5 along c, with a harmonic mean of 16.7."]}, "run_times": {"this_property": ["r²SCAN single point with band energies, 5 runs (6 atoms, 567 k-points): from 9 s (bands at 70 k-points) to 30 s (bands at 320 k-points) on 4 vCPUs (Intel Xeon), summing to 1.8 min.", "r²SCAN single point with band energies, 2 runs (6 atoms, 567 k-points): 10 s (bands at 396 k-points) and 15 s (bands at 960 k-points) on 16 vCPUs (Intel Xeon).", "BoltzTraP2, band interpolation and Boltzmann transport, 4 runs (6 atoms, 7 bands): from 4 s (144 irreducible k-points) to 13 s (960 irreducible k-points) on 4 vCPUs (AMD EPYC), summing to 29 s.", "Together these used 16 vCPU-minutes."]}}